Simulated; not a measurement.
{"formula": "CeRhIn5", "space_group": "P4/mmm", "property": "phonon-limited electrical resistivity", "method": {"name": "An attempt at harmonic phonons and their coupling to the electrons by linear response in r²SCAN, without spin–orbit coupling, and then at the Boltzmann equation, whose result our own script scales to the converged plasma energy", "program": "dft", "known_error": "In our tests it gave 0.35 to 1.6 times the measured resistivities of 37 compounds, and typically 0.85 times, but no crystal in those tests has f electrons among its bands."}, "notes": ["r²SCAN treats the f electrons of Ce as ordinary band electrons, which is wrong where they are nearly localised. Their repulsion, which is left out, makes them heavier and scatters the carriers, so the real resistivity may be several times higher. Spin–orbit coupling is left out, which may matter with Ce.", "The remaining notes are on the crystal's structure and ground state.", "r²SCAN leaves the 4f electron of trivalent Ce at the Fermi level, which can make an insulator a metal. A partly filled 4f shell has several states in r²SCAN, and a calculation can end in one that is up to 0.1 eV per atom above the lowest.", "r²SCAN can give a metal moments that are too large, or that the real one lacks, and can choose the wrong order."], "caution": "Some of these results are doubtful; see the notes after them.", "structure": {"cell": {"a": 4.686, "c": 7.53}, "sites": [["Ce", "1a", 0, 0, 0], ["Rh", "1b", 0, 0, 0.5], ["In", "1c", 0.5, 0.5, 0], ["In", "4i", 0, 0.5, 0.3051]], "relaxed_in": "r²SCAN", "starting_structure": "a calculated one from the Materials Project"}, "values": {"resistivity_300K_microohm_cm": null}, "measured": ["The measured resistivity is 23.08 μΩ cm, in the basal plane, at 300 K, by a four-probe technique, on a single crystal (Park et al., arXiv:0910.2287, 2009).", "A measured resistivity includes scattering by defects, and in a magnet by spins."], "ground_state": {"method": "r²SCAN", "program": "dft", "energy_above_hull_meV_per_atom": 0, "magnetic_order": "antiferromagnetic"}, "notes_on_the_results": {"notes": ["No value is given. The ground state has moments, which a run in PBEsol didn't keep, and this calculation is of the crystal without them.", "The run for the linear response has 2.7 times as many states at the Fermi level as the ground state's, so its coupling could be that of another state. Relaxed again, its volume is 1.2% smaller. The run's numbers follow all the same. They may be far off.", "The DFT code relaxed the crystal again in r²SCAN, where its volume is 1.2% smaller. Linear response gave its harmonic phonons and their coupling to the electrons, on a mesh that stands for a supercell 12 Å wide. The electrons' smearing of 0.4 eV, with which the phonons were calculated, can hide a weak charge-density wave. For the sums over the Fermi surface, the phonons and their coupling were interpolated onto a much denser mesh.", "By the Boltzmann equation, phonons give a perfect crystal 22.1 μΩ cm at 300 K, as the inverse of its mean conductivity. It is 19.0 in the plane of a and b, and 32.7 along c.", "Carriers, in r²SCAN: a plasma energy of 3.48 eV, 1.29 states per eV per atom at the Fermi level, and a root mean square speed of 0.29 × 10⁶ m/s. The plasma energy is a root mean square over directions. It is 3.79 in the plane of a and b, and 2.74 along c. The density of states is averaged over much less than 0.1 eV, and a mean over that range differs from it.", "Scattering: λ = 0.21, and λ_tr = 0.26 with each collision counted by how much it turns the current. Half of λ_tr comes from phonons under 12.5 meV. The lifetime, by Drude's formula, is 18.3 fs.", "In μΩ cm, the resistivity is 1207 λ_tr over the square of the plasma energy in eV, times 0.98 for how fully 300 K excites the phonons, and times 0.87 for the rest: the current favours the states that scatter least, and the bands change within kT of the Fermi level. With only the temperature and the phonons' excitation changed, as in Ziman's formula, it rises by 0.349% per K at 300 K, and falls to 4.23 μΩ cm at 77 K, where that formula errs high. Half of the resistivity at 77 K comes from phonons under 11.3 meV.", "The mean free path, weighted by the current, is 7.01 nm. A square wire 8 nm wide along a, the best of three directions at right angles, would have 31.6 μΩ cm, if its walls scatter every electron diffusely. Wires in other directions may differ: in our two tests on cubic metals, they gave up to 7% more in NiAl, and about twice as much in ReO₃.", "By Drude's formula, the resistivity is scaled from the plasma energy on the Fermi surface's mesh to the converged one. The mean free path isn't scaled, and its change with the mesh isn't given. With an eighth of the points on the mesh for the Fermi surface, the resistivity comes out 4% lower, and changes by up to 5% along single directions, and the wire's differs by 2%. The full mesh's density of states is within 3% of the converged one. The phonons' own mesh wasn't refined. At q = (0, 0, 0.5), q = (0.5, 0, 0.5) and q = (0.5, 0.5, 0.5) in the reciprocal axes of the cell that is given, where a distortion would double the primitive cell, the phonons are merely interpolated, so an instability there could be missed."]}, "run_times": {"this_property": ["r²SCAN single point, 2 runs (7 atoms): 6 s (75 k-points) and 15 s (576 k-points) on 4 vCPUs (AMD EPYC).", "r²SCAN relaxation (7 atoms, 216 k-points, 5 steps): 14 s on 4 vCPUs (AMD EPYC).", "r²SCAN DFPT electron–phonon coupling with its ground state, Boltzmann resistivity and Eliashberg equations (7 atoms, 216 k-points, 8-point q-mesh, 4,096-point fine k- and q-mesh): 63 min on 16 vCPUs (AMD EPYC).", "Together these used 17 vCPU-hours."]}}